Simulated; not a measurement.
{"formula": "Y2PdPt3Ga4", "space_group": "P-4m2", "property": "optical response and colour of a metal", "method": {"name": "r²SCAN", "program": "dft", "known_error": "In our tests on 21 metals, its reflectance near 633 nm missed the measured one by 4 percentage points in the median, but by 19 to 28 in copper, TiN and AuAl₂, and in an earlier test by 38 in VN."}, "notes": ["The spectrum is that of independent particles, without local fields or spin–orbit coupling. The free electrons' damping isn't calculated, but taken as 0.1 eV. The transitions between bands are smeared by 0.1 eV, and their lifetimes, which would smooth peaks and dips, are left out.", "A reflectance is a flat surface's at normal incidence, and the colour is that of its mirror reflection in daylight. They and ε are means over polarisations. The film is free-standing and has that mean ε, and the sunlight is AM1.5G. The sphere is far smaller than the wavelength, and a value for a range is a mean over photon energy.", "The lowest plasmon is taken as the first energy at which ε₁ rises through zero with an ε₂ under 2, or under 5 if that zero is sharp. The strongest peak of energy loss can lie far higher. Over 8 eV ε₁ often grazes zero, so the plasmon can be many eV wide, and another zero could have counted. Its energy hasn't been tested against measurement."], "structure": {"cell": {"a": 4.137, "c": 10.693}, "sites": [["Y", "2g", 0, 0.5, 0.2582], ["Pd", "1a", 0, 0, 0], ["Pt", "1b", 0.5, 0.5, 0], ["Pt", "2g", 0, 0.5, 0.6389], ["Ga", "1c", 0.5, 0.5, 0.5], ["Ga", "1d", 0, 0, 0.5], ["Ga", "2g", 0, 0.5, 0.867]], "relaxed_in": "r²SCAN", "starting_structure": "a calculated one from the Alexandria database"}, "values": {"unscreened_plasma_energy_of_free_electrons_eV": 4.28, "least_unscreened_plasma_energy_over_polarisations_eV": 2.63, "polarisation_of_plasmon_and_onset": "across c", "lowest_plasmon_eV": 14.12, "interband_onset_eV": null, "reflectance_percent": {"450 nm": 48, "550 nm": 52, "633 nm": 63, "650 nm": 64}, "permittivity_at_633_nm": {"ε1": -8.2, "ε2": 12}, "interband_ε2": {"0.5 eV": 69, "0.75 eV": 65, "1 eV": 44, "1.25 eV": 36, "1.5 eV": 21, "2 eV": 11, "3 eV": 7.8, "5 eV": 6.9}, "plasmonic_quality_−ε1/ε2_at_633_nm": 0.68, "colour_CIELAB": {"L*": 78, "a*": 4, "b*": 6, "C*": 7}, "sunlight_absorbed_by_an_opaque_piece_percent": 37, "daylight_through_a_10_nm_film_percent": 37, "width_of_hyperbolic_range_eV": 0.0, "absorption_of_a_small_sphere_in_water_um2_per_um3": {"400 to 700 nm": 24, "700 to 1350 nm": 4.9}, "mean_interband_ε2_from_800_to_2500_nm": 47}, "ground_state": {"method": "r²SCAN", "program": "dft", "energy_above_hull_meV_per_atom": 12, "magnetic_order": "none"}, "notes_on_the_results": {"notes": ["The free electrons' plasma energy is 4.28 eV (4.9 across c and 2.6 along c). The plasmon is given for light polarised across c, where the crystal conducts best. That polarisation's ε₁ first rises through zero at 3.28 eV, but with an ε₂ of 8.4 that is too damped to count as a plasmon. The lowest zero that is sharp, or has little loss, is the plasmon at 14.12 eV.", "Up to 8 eV, the mean ε₂ of the transitions between bands has a local peak of 9.7 at 4.0 eV. For light polarised across c, the ε₂ of the transitions between bands is already over 1 at 0.3 eV, the lowest energy that is looked at, so no onset is given. A clear window, in which it stays under 1 just above the plasmon, is looked for only where the plasmon lies under 5 eV.", "At 633 nm, by axis, ε is −5.7 + 13i across c and −13 + 11i along c. Depending on the polarisation, it reflects 57% across c and 73% along c, a contrast of 16 points.", "Between 0.5 and 5 eV, a small sphere of it in water absorbs with its most prominent peak at 2.84 eV, where its cross-section for each volume is 36 μm² per μm³ and ε is −1.2 + 5.5i for the polarisation that absorbs most. By 5 eV that cross-section has risen further, to 63. The sphere's plasmon needs ε₁ near −3.5 and a small ε₂.", "From 4.88 eV to 6.10 eV, ε₁ is negative for one polarisation and positive for another, and that is the widest of several such stretches. But to count as hyperbolic it has to be larger in size than ε₂ in both, and no such range is 0.05 eV wide. Within that stretch it comes nearest at 5.28 eV, where ε is 0.74 + 6.2i across c and −3.0 + 7.0i along c."]}, "run_times": {"this_property": ["r²SCAN single point with independent-particle optics (10 atoms, 324 k-points, 162-point k-mesh for the optics, 161 bands, k·p interpolation between the k-points): 2.4 min on 4 vCPUs (AMD EPYC)."]}}